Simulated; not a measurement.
{"formula": "CsLu7S11", "space_group": "Cmce", "property": "relaxed structure and ground state", "method": {"name": "HSEsol", "program": "dft", "in_general": "The crystal is relaxed with density functional theory in a plane-wave PAW code, using HSEsol, a hybrid of PBEsol with a quarter of exact exchange at short range, with spin. DFT starts from a learned potential's guess (PET-MAD or PET-OMat) where that lies near the starting structure, and from the starting structure too where the guess goes far. A few collinear magnetic orders are tried wherever a moment survives, and the relaxation keeps the starting symmetry unless such an order lowers it. All this is at 0 K, for perfectly ordered crystals, without zero-point energy, spin–orbit coupling, a Hubbard U or long-range dispersion forces. Here r²SCAN relaxes each crystal first and searches its magnetic orders. HSEsol then relaxes it again on a coarser k-mesh, and its energy is corrected to the usual mesh by the change that r²SCAN shows between the two. In HSE06, where we tested it, that leaves an error of about 2 meV per atom in an insulator, and up to 20 in a metal. Where both functionals give a crystal no moments and a gap of over 0.15 eV, and r²SCAN shows that the coarser mesh displaces its structure, that is corrected in the same way.", "caveats": ["HSEsol keeps HSE06's screening length, which HSE06's authors chose partly by its agreement with 13 solids' measured band gaps, and this crystal may have been among them."]}, "structure": {"cell": {"a": 15.199, "b": 13.287, "c": 18.666}, "sites": [["Cs", "8f", 0, 0.0892, 0.0943], ["Lu", "8c", 0.25, 0.25, 0], ["Lu", "8d", 0.3771, 0, 0], ["Lu", "8f", 0, 0.0969, 0.6756], ["Lu", "16g", 0.1273, 0.1741, 0.3267], ["Lu", "16g", 0.2436, 0.0797, 0.8411], ["S", "8e", 0.25, 0.2634, 0.25], ["S", "8f", 0, 0.0732, 0.4089], ["S", "8f", 0, 0.2369, 0.2467], ["S", "16g", 0.1265, 0.1607, 0.5825], ["S", "16g", 0.1288, 0.1734, 0.9164], ["S", "16g", 0.1298, 0.0026, 0.7447], ["S", "16g", 0.2433, 0.086, 0.4177]], "relaxed_in": "HSEsol", "starting_structure": "a measured one from the Crystallography Open Database", "before_relaxation": {"space_group": "Cmce", "cell": {"a": 15.228, "b": 13.357, "c": 18.777}, "sites": [["Cs", "8f", 0, 0.0896, 0.0911], ["Lu", "8c", 0.25, 0.25, 0], ["Lu", "8d", 0.3768, 0, 0], ["Lu", "8f", 0, 0.0969, 0.6758], ["Lu", "16g", 0.1271, 0.1743, 0.3265], ["Lu", "16g", 0.2432, 0.0795, 0.8411], ["S", "8e", 0.25, 0.2638, 0.25], ["S", "8f", 0, 0.0742, 0.4089], ["S", "8f", 0, 0.2363, 0.246], ["S", "16g", 0.1264, 0.1603, 0.5821], ["S", "16g", 0.1277, 0.1727, 0.9165], ["S", "16g", 0.1295, 0.0023, 0.7449], ["S", "16g", 0.2438, 0.0862, 0.4177]]}}, "values": {"volume_Å3_per_atom": 24.8, "density_g_per_cm3": 6.03, "formation_energy_eV_per_atom": -2.249, "band_gap_eV": 2.72, "least_direct_gap_eV": 2.79, "magnetic_order": "none"}, "measured": ["Measured at an unlisted temperature: a = 15.228 Å, b = 13.357 Å and c = 18.777 Å (Lin et al., Inorganic Chemistry, 2012; COD 4328906). The relaxed volume is 1.3% smaller. In the measured cell, the relaxed fractional coordinates put every atom within 0.06 Å of its measured place."], "notes_on_the_results": {"notes": ["Relaxed CsLu₇S₁₁: space group Cmce, 76 atoms in the primitive cell, 24.80 Å³ per atom, 6.03 g/cm³", "Neighbours: Cs has 11 S at 3.45 to 4.01 Å. Lu1, Lu2, Lu3 and Lu4 have 6 S at 2.58 to 2.81 Å [LuS₆ octahedron, angles 82 to 99°]. Lu5 has 6 S at 2.56 to 2.70 Å [LuS₆ octahedron, angles 84 to 99°]. S1 has 4 Lu (2 at 2.63 and 2 at 2.69 Å). S2 has 5 Lu (2 at 2.71, 1 at 2.76 and 2 at 2.81 Å). S3 has 3 Lu at 2.58 Å and 1 Cs at 3.45 Å. S4 and S6 have 4 Lu at 2.63 to 2.73 Å and 1 Cs at 3.80 to 3.85 Å. S5 has 3 Lu (1 at 2.56, 1 at 2.62 and 1 at 2.63 Å) and 2 Cs at 4.01 Å. S7 has 4 Lu at 2.63 to 2.71 Å and 1 Cs at 3.91 Å. The shortest Lu–Lu distance is 3.40 Å.", "Formation energy: −2.249 eV per atom, from bcc Cs (space group Im-3m), hcp Lu (space group P6_3/mmc, ferromagnetic in the lowest state that our search found in HSEsol, unlike the real metal) and orthorhombic S₈ (space group Fddd).", "Magnetism: no moments.", "r²SCAN had relaxed the crystal to 25.23 Å³ per atom.", "Band gap (HSEsol): 2.72 eV, indirect, from Γ to the zone-boundary point k = (1, 0, 0). The least direct gap is 2.79 eV, at the zone-boundary point k = (1, 0, 0). On this structure r²SCAN's gap is 2.22 eV, and its least direct gap is 2.29 eV. Here k is in the reciprocal axes of the conventional cell."]}, "run_times": {"this_calculation": ["The learned potential PET-MAD, first guess at the structure, which DFT may not use (76 atoms): 10 s on 4 vCPUs (Intel Xeon).", "r²SCAN single point, 3 runs (76 atoms): from 59 s to 98 s (both of those: 32 k-points) on 16 vCPUs, summing to 3.6 min.", "r²SCAN single point (76 atoms, 2 k-points): 39 s on 4 vCPUs (AMD EPYC).", "r²SCAN relaxation (76 atoms, 8 k-points, 5 steps): 69 s on 16 vCPUs (AMD EPYC).", "HSEsol relaxation (76 atoms, 2 k-points, 5 steps): 57 min on 32 vCPUs (Intel Xeon).", "r²SCAN single point with band energies, 2 runs (76 atoms, 8 k-points): 39 s (bands at 8 k-points) and 45 s (bands at 12 k-points) on 16 vCPUs (AMD EPYC).", "HSEsol single point (76 atoms, 4 k-points): 8.3 min on 32 vCPUs (AMD EPYC).", "Together these used 37 vCPU-hours."]}}